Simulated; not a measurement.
{"material": "amorphous SiO₂/largely crystalline HfO₂ with an oxide layer of 75% Sr and 25% Nb", "family": "dipole layers between amorphous silica and largely crystalline hafnia", "design": {"dopant": "Nb", "codopant": "Sr", "share": 75}, "added_cations_1e14_per_cm2": {"Nb": 1.81, "Sr": 5.44}, "method": "Learned potentials made this structure. NEP89 quenched the two films, and PET-MAD relaxed them, and then, with every mass set to 25 u, melted the middle of the stack at 5000 K, held it at 3200 K for 4.5 ps, cooled it to 1400 K in 9 ps and then to 100 K, and relaxed it. r²SCAN at 500 eV (PAW, Γ point, dipole correction) then relaxed it for up to 12 steps, towards 0.12 eV/Å. Atoms tagged 0 stayed where the potentials put them, and those tagged 2 moved as one body. The undoped stacks' and crystalline oxides' values were calculated beforehand in the DFT code, with the same PAW files. A threshold shift is the vacuum step of a blank, which is the same stack with a layer of HfO₂, less this stack's.", "check_against_measurements": "This method missed its check: for six elements, differences between mean shifts were 0.32 V off, where 0.25 was allowed and predicting no change gives 0.44. That supports a large change's direction, and not its size. The other quantities are unchecked. No measured shift was compared for Nb. Measured with Sr alone, in other stacks: the most negative of five caps of unknown dose (Kirsch et al., Applied Physics Letters, 2008), whose shifts were 0.25 to 0.6 V in size (Sivasubramani et al., VLSI Symposium 2007).", "limits": "There is no silicon channel, gate metal or fixed charge, and the layer was put at the interface by hand. The potentials have no explicit long-range electrostatics. PET-MAD's energies favour large dipoles more than r²SCAN's do, so it probably exaggerates differences between layers. The slab's free faces can set its gap. The melt's height is fixed by an assumed volume for each oxide, which the added thickness mostly repeats.", "note": "This is one small glass. Its step scatters from glass to glass by 0.6 to 1.2 V, depending on the layer, so only the mean of many is a prediction. A state's shares are as the DFT code divides it among the atoms, and another division would give other shares.", "zero_of_the_shifts": "The blank only adds HfO₂ to HfO₂, which should shift nothing, yet its vacuum step lies 0.26 ± 0.05 V from that of the stack with no layer, for an unknown cause. So the zero of these shifts is unsure by about that much, and those from the blank were mostly more negative than the measured ones.", "threshold_shift_of_all_cells_V": {"mean": -0.974, "standard_error": 0.083, "cells": 128, "mean_from_the_stack_with_no_layer": -0.709}, "r2SCAN": {"vacuum_step_hafnia_less_silica_eV": -0.3, "slab_gap_eV": 3.593, "highest_filled_state_shares": {"O": 0.95, "Si": 0.0, "Hf": 0.05, "Sr": 0.0, "Nb": 0.0}, "lowest_empty_state_shares": {"O": 0.63, "Si": 0.16, "Hf": 0.04, "Sr": 0.12, "Nb": 0.05}, "threshold_shift_V": -0.698, "largest_force_left_eV_per_angstrom": 0.053, "dopants": {"Nb": {"effective_coordination_number": 4.24, "oxygen_bond_angstrom": 1.927, "share_of_its_oxygens_on_Si": 0.0, "share_of_its_oxygens_on_Hf": 0.82}, "Sr": {"effective_coordination_number": 5.29, "oxygen_bond_angstrom": 2.536, "share_of_its_oxygens_on_Si": 0.4, "share_of_its_oxygens_on_Hf": 0.52}}, "Si_O_Si_bridges": 47, "oxygens_on_one_Si": 3, "O_O_bonds": 0}, "structure_from_the_learned_potentials": {"cell_angstrom": [10.5, 10.5, 29.0], "elements": "O O Si Si Si Si O Si O O O Si O O O O O O O O Si Si Si Si O O O O O O O Si O O O O O O Si O Si O O O Si Si Si Si O O Si Si Si O O O Si O O O O O O Si Si Si O O O O O O Hf O O O Hf O Hf O O Hf Hf O Hf O O O O Hf O Hf Hf O O O O O O O O O O O O O O O O Hf O O Hf Hf O Hf O O O O Hf Hf Hf O Hf Hf Hf Hf O O O O O O Hf O O O O Hf Hf O O Hf Sr O Sr O Sr O O O O Sr O O Sr O Sr Nb O O Nb", "tags": "0100001111100111010100100100001000100110110110111110111110110001001100001121112222212221222111221122212121111112122221121212122112112221121121211111111111111111111", "positions_angstrom": [[1.488, 1.186, 6.841], [3.776, 1.565, 9.706], [5.208, 3.607, 6.185], [2.001, 6.512, 8.406], [0.108, 1.765, 7.535], [2.524, 10.424, 6.615], [0.457, 3.614, 10.911], [8.556, 0.608, 11.565], [3.633, 3.442, 11.633], [4.102, 0.773, 12.164], [9.862, 1.505, 11.868], [10.142, 4.735, 7.835], [2.964, 9.984, 8.134], [9.446, 7.731, 9.841], [4.684, 9.636, 10.141], [8.244, 1.836, 18.581], [0.076, 7.246, 5.041], [9.034, 8.1, 12.518], [6.92, 10.474, 6.053], [7.434, 1.515, 10.829], [5.449, 0.636, 6.387], [6.545, 5.991, 6.326], [4.166, 5.012, 11.526], [3.738, 6.014, 6.05], [5.057, 3.62, 7.801], [6.503, 3.763, 9.911], [7.717, 6.801, 5.57], [5.443, 2.107, 5.708], [2.614, 6.814, 5.217], [1.752, 9.341, 5.683], [2.307, 7.319, 9.75], [5.653, 4.68, 8.864], [9.348, 0.839, 7.026], [1.266, 7.563, 7.41], [7.172, 8.557, 10.838], [9.539, 5.99, 7.014], [3.376, 6.123, 7.635], [3.333, 8.567, 12.005], [9.627, 4.5, 10.715], [9.103, 8.836, 6.156], [4.47, 9.73, 11.732], [0.23, 1.683, 9.173], [10.342, 3.314, 7.055], [7.938, 10.287, 12.828], [7.029, 3.032, 11.263], [9.23, 7.217, 5.97], [3.366, 1.913, 11.229], [7.335, 8.671, 12.55], [4.554, 5.298, 9.942], [9.207, 4.544, 9.158], [0.444, 2.002, 10.76], [4.172, 0.146, 9.012], [2.375, 7.418, 11.342], [8.396, 3.926, 11.578], [9.98, 5.845, 11.515], [0.922, 7.911, 11.859], [9.931, 7.448, 11.374], [7.96, 9.428, 8.25], [1.824, 1.479, 11.364], [9.159, 10.147, 10.421], [6.523, 4.466, 5.759], [3.907, 4.44, 5.622], [3.986, 0.092, 5.867], [8.328, 8.943, 9.745], [1.427, 7.761, 5.793], [8.323, 10.082, 6.824], [6.313, 2.978, 12.669], [2.818, 5.962, 11.885], [5.176, 6.732, 5.86], [1.083, 5.178, 8.446], [6.45, 5.825, 7.977], [5.37, 0.556, 8.007], [8.099, 3.609, 19.587], [5.412, 0.14, 20.286], [7.577, 4.252, 22.136], [2.809, 5.343, 17.568], [4.277, 1.86, 19.908], [9.026, 5.396, 20.299], [7.578, 8.033, 23.515], [0.583, 6.786, 21.934], [4.078, 4.258, 22.146], [5.828, 5.368, 22.42], [4.076, 8.036, 23.521], [10.006, 10.493, 19.802], [5.828, 0.124, 22.428], [0.578, 4.257, 22.146], [9.328, 1.487, 23.908], [5.981, 2.776, 19.272], [2.327, 1.492, 23.916], [4.077, 2.788, 23.539], [5.828, 1.489, 23.906], [0.659, 7.138, 19.762], [6.495, 1.052, 17.882], [0.142, 5.856, 18.116], [2.328, 9.184, 23.952], [2.328, 3.936, 23.959], [0.332, 3.334, 16.942], [3.46, 1.427, 15.389], [9.324, 3.932, 23.957], [0.581, 9.511, 22.136], [4.07, 1.538, 21.953], [2.576, 2.84, 19.452], [2.326, 6.741, 23.899], [4.401, 1.172, 18.035], [7.576, 1.534, 21.95], [4.679, 7.049, 16.435], [6.977, 2.081, 16.295], [6.364, 5.216, 20.094], [3.808, 8.949, 18.041], [7.436, 6.899, 19.863], [1.793, 5.458, 20.197], [4.066, 6.787, 21.935], [0.924, 1.332, 19.605], [0.58, 8.034, 23.52], [5.83, 9.18, 23.947], [2.328, 0.13, 22.433], [7.578, 9.507, 22.129], [1.052, 8.234, 18.012], [7.414, 9.696, 18.097], [4.076, 9.511, 22.136], [3.941, 9.001, 20.045], [0.578, 2.787, 23.54], [1.367, 4.291, 18.616], [9.329, 6.737, 23.888], [9.014, 6.25, 17.029], [9.328, 5.368, 22.42], [2.327, 5.374, 22.424], [2.529, 7.325, 16.888], [2.635, 0.297, 20.327], [5.831, 3.934, 23.958], [5.665, 7.949, 19.556], [2.287, 8.109, 20.351], [5.826, 6.74, 23.886], [0.58, 1.539, 21.953], [7.578, 2.785, 23.536], [1.759, 6.675, 15.208], [1.692, 0.725, 17.767], [9.326, 9.177, 23.946], [7.128, 6.766, 17.756], [5.762, 8.421, 17.456], [9.329, 0.124, 22.429], [2.6, 9.168, 15.704], [7.576, 6.78, 21.932], [9.451, 9.547, 18.04], [0.105, 8.374, 14.619], [5.484, 10.09, 16.347], [0.785, 4.419, 14.859], [5.656, 9.382, 12.726], [5.795, 1.167, 14.298], [9.316, 5.78, 15.188], [5.207, 5.492, 12.613], [9.605, 0.617, 16.66], [9.194, 7.888, 19.418], [5.254, 4.903, 17.878], [8.213, 4.293, 17.72], [9.117, 2.984, 14.894], [7.49, 5.103, 13.644], [9.249, 8.189, 16.554], [4.516, 7.386, 14.028], [3.177, 0.22, 16.686], [10.326, 3.054, 19.565], [6.938, 7.546, 13.639], [9.115, 2.454, 16.622]]}, "structure_after_r2SCAN": {"cell_angstrom": [10.5, 10.5, 29.0], "elements": "O O Si Si Si Si O Si O O O Si O O O O O O O O Si Si Si Si O O O O O O O Si O O O O O O Si O Si O O O Si Si Si Si O O Si Si Si O O O Si O O O O O O Si Si Si O O O O O O Hf O O O Hf O Hf O O Hf Hf O Hf O O O O Hf O Hf Hf O O O O O O O O O O O O O O O O Hf O O Hf Hf O Hf O O O O Hf Hf Hf O Hf Hf Hf Hf O O O O O O Hf O O O O Hf Hf O O Hf Sr O Sr O Sr O O O O Sr O O Sr O Sr Nb O O Nb", "tags": "0100001111100111010100100100001000100110110110111110111110110001001100001121112222212221222111221122212121111112122221121212122112112221121121211111111111111111111", "positions_angstrom": [[1.488, 1.186, 6.841], [3.777, 1.561, 9.702], [5.208, 3.607, 6.185], [2.001, 6.512, 8.406], [0.108, 1.765, 7.535], [2.524, 10.424, 6.615], [0.479, 3.61, 10.899], [8.573, 0.589, 11.483], [3.591, 3.412, 11.633], [4.103, 0.726, 12.138], [9.866, 1.486, 11.831], [10.142, 4.735, 7.835], [2.964, 9.984, 8.134], [9.487, 7.696, 9.802], [4.696, 9.615, 10.11], [8.408, 2.026, 18.29], [0.076, 7.246, 5.041], [9.081, 8.168, 12.457], [6.92, 10.474, 6.053], [7.496, 1.498, 10.685], [5.449, 0.636, 6.387], [6.545, 5.991, 6.326], [4.179, 4.954, 11.529], [3.738, 6.014, 6.05], [5.057, 3.62, 7.801], [6.564, 3.761, 9.828], [7.717, 6.801, 5.57], [5.443, 2.107, 5.708], [2.614, 6.814, 5.217], [1.752, 9.341, 5.683], [2.335, 7.305, 9.741], [5.653, 4.68, 8.864], [9.348, 0.839, 7.026], [1.266, 7.563, 7.41], [7.202, 8.52, 10.783], [9.539, 5.99, 7.014], [3.376, 6.123, 7.635], [3.337, 8.549, 11.966], [9.636, 4.48, 10.707], [9.103, 8.836, 6.156], [4.485, 9.697, 11.701], [0.238, 1.688, 9.161], [10.342, 3.314, 7.055], [7.918, 10.294, 12.736], [7.059, 2.993, 11.16], [9.23, 7.217, 5.97], [3.368, 1.878, 11.233], [7.371, 8.649, 12.494], [4.559, 5.256, 9.948], [9.214, 4.544, 9.152], [0.457, 1.997, 10.748], [4.172, 0.146, 9.012], [2.398, 7.379, 11.334], [8.41, 3.872, 11.537], [9.948, 5.828, 11.514], [0.942, 7.858, 11.831], [9.941, 7.428, 11.352], [7.96, 9.428, 8.25], [1.825, 1.44, 11.348], [9.215, 10.114, 10.374], [6.523, 4.466, 5.759], [3.907, 4.44, 5.622], [3.986, 0.092, 5.867], [8.369, 8.91, 9.718], [1.427, 7.761, 5.793], [8.323, 10.082, 6.824], [6.283, 2.918, 12.519], [2.842, 5.926, 11.872], [5.176, 6.732, 5.86], [1.083, 5.178, 8.446], [6.45, 5.825, 7.977], [5.37, 0.556, 8.007], [8.28, 3.798, 19.299], [5.618, 0.337, 19.931], [7.803, 4.454, 21.818], [2.985, 5.455, 17.26], [4.433, 2.048, 19.599], [9.245, 5.606, 19.972], [7.803, 8.235, 23.197], [0.808, 6.988, 21.616], [4.303, 4.46, 21.828], [6.054, 5.57, 22.102], [4.301, 8.238, 23.203], [10.154, 10.708, 19.553], [6.053, 0.326, 22.11], [0.803, 4.459, 21.828], [9.553, 1.689, 23.59], [6.148, 2.965, 19.001], [2.552, 1.694, 23.597], [4.303, 2.99, 23.221], [6.053, 1.691, 23.588], [0.856, 7.332, 19.471], [6.645, 1.225, 17.643], [0.355, 6.064, 17.789], [2.553, 9.386, 23.634], [2.553, 4.138, 23.641], [0.474, 3.509, 16.634], [3.54, 1.503, 15.122], [9.549, 4.134, 23.639], [0.806, 9.713, 21.818], [4.295, 1.741, 21.634], [2.725, 3.021, 19.156], [2.552, 6.944, 23.581], [4.534, 1.384, 17.718], [7.802, 1.736, 21.632], [4.852, 7.17, 16.256], [7.084, 2.28, 16.051], [6.594, 5.408, 19.806], [3.996, 9.125, 17.774], [7.675, 7.101, 19.562], [1.995, 5.647, 19.872], [4.291, 6.989, 21.617], [1.094, 1.523, 19.36], [0.805, 8.236, 23.202], [6.055, 9.382, 23.629], [2.553, 0.332, 22.115], [7.803, 9.709, 21.811], [1.275, 8.416, 17.741], [7.605, 9.876, 17.822], [4.301, 9.713, 21.818], [4.15, 9.158, 19.77], [0.803, 2.989, 23.222], [1.528, 4.466, 18.318], [9.554, 6.939, 23.569], [9.216, 6.443, 16.728], [9.553, 5.57, 22.101], [2.553, 5.576, 22.106], [2.717, 7.459, 16.657], [2.842, 0.484, 20.024], [6.056, 4.136, 23.64], [5.877, 8.12, 19.281], [2.487, 8.294, 20.066], [6.051, 6.942, 23.568], [0.805, 1.741, 21.635], [7.803, 2.987, 23.218], [2.01, 6.826, 14.933], [1.775, 0.855, 17.508], [9.552, 9.379, 23.627], [7.339, 6.955, 17.464], [5.956, 8.583, 17.204], [9.554, 0.326, 22.111], [2.791, 9.282, 15.458], [7.801, 6.983, 21.614], [9.622, 9.776, 17.77], [0.377, 8.594, 14.424], [5.661, 10.243, 16.126], [0.957, 4.612, 14.563], [5.685, 9.326, 12.659], [5.89, 1.181, 14.165], [9.52, 5.982, 14.899], [5.234, 5.403, 12.606], [9.724, 0.813, 16.345], [9.407, 8.113, 19.146], [5.404, 5.086, 17.68], [8.404, 4.475, 17.42], [9.2, 3.208, 14.619], [7.584, 5.019, 13.64], [9.481, 8.388, 16.305], [4.573, 7.347, 13.907], [3.29, 0.351, 16.466], [10.481, 3.24, 19.269], [6.994, 7.49, 13.542], [9.252, 2.651, 16.348]]}, "run_times": ["melt and quench of 2 cells with the learned potential PET-MAD, 64 runs (163 atoms): 3,030 to 8,620 s each on 4 vCPUs (AMD EPYC, Intel Xeon).", "r²SCAN relaxation, 128 runs (163 atoms): 146 to 1,236 s each on 16 vCPUs (AMD EPYC, Intel Xeon).", "HSE06 single point, 4 runs (163 atoms): 432 to 804 s each on 16 vCPUs (AMD EPYC)."]}